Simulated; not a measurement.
{"what": "Modifying a surface, as before an etch: added H, on bare GaN(10-10)", "coverage": "8 H atoms in the cell, which is 8.1 per nm², or 4/3 for each (1×1) cell of the unreconstructed face", "series": "The coverage changes, through 2, 4, 6, 8, 12 and 18 in the cell.", "method": "Plane-wave PAW DFT in our DFT code, with a smooth cutoff centred on 570 eV, a Γ-centred 2×2 mesh, a dipole correction, and Gaussian smearing of 0.02 eV, extrapolated to zero. Slabs and gases were relaxed in r²SCAN+rVV10. RPBE, rev-vdW-DF2 and HSE06 are single points on the r²SCAN+rVV10 structures and lattice, and of those only rev-vdW-DF2 has dispersion. The cell keeps the untreated lattice, so a modified layer can be strained. Energies have no zero-point, thermal or spin–orbit terms, and none is a barrier. Each slab's energy had a search for lower electronic states, spin-polarised ones included (a lighter one in HSE06). Each gas is the lowest of a few shapes, in each functional's own lowest spin, which needn't be the measured ground state.", "starting_surface": "Ga₄₈N₄₈, over 98.6 Å². The slab was cut from the bulk crystal, with 4 bilayers and a bare, relaxed back. The lowest 2 are held.", "search": "Basin hopping with short anneals, on the learned potentials PET-MAD-XS and PET-MAD-S (1.6), which have no spin, tried 10,424 structures, with the added atoms on the surface, in its bonds and beneath it. The lowest structures on like materials and with other added elements were also tried here, first on a learned potential. The surface's own atoms could move, but none was added or lost. A structure didn't count if a molecule had come off (but for a hydride that hydrogen bonds hold), if two like added atoms had bonded, if one lay among the held atoms, or if it stood over 6 Å above the starting top. DFT calculated 16 of them and relaxed 4, with PET-MAD-S choosing the optimiser's steps. The lowest in this cell needn't be the real surface's form, nor one that it can reach.", "known_errors": "This surface's values haven't been checked against measurements. On elemental metals, r²SCAN+rVV10 overbound 14 measured adatoms by a mean 12% of their bonds (0.41 eV), and RPBE erred by 5%. Against nine measured enthalpies of reactions among main-group gases, the bare electronic energies were off by a mean 2% (0.16 eV) in r²SCAN+rVV10, 8% in RPBE, 5% in rev-vdW-DF2 and 2% in HSE06. Against four of tungsten's fluorides, which also lack spin–orbit coupling, r²SCAN+rVV10 overbound by a mean 7% (0.9 eV). Removal energies haven't been checked against measurements, and aren't etch rates. They can jump by several eV between coverages, with how well the hole heals. Of about 1,600 whose remaining atoms another calculation also reached, a fifth were over 10% lower with the rest in its lowest known form. RPBE's removal energies can be far below the others'. In one test each on Si, TiN and HfO₂, relaxing the slabs in RPBE at its own volume raised them by 1, 5 and 19% (up to 0.65 eV), which closed under a fifth of that difference. A second search, twice as hard and from another seed, ended over 0.05 eV a cell above or below the first in 3 of 78 plain overlayers, and in 33 of 76 rebuilt layers. Those 33 differed by a median 3% of the mean reaction energy (0.04 eV), and four by over 10%. On the same structures and one k-point, VASP differed from our DFT code by a mean 0.7% in both 173 reaction energies (0.01 eV) and 100 removal energies (0.03 eV).", "lowest_structure_in_r²SCAN+rVV10": "The added atoms lie on the surface, and break none of its back bonds.", "reaction_energies_eV (negative is downhill)": [{"reaction": "1/2 H₂(g) → H(surface)", "mean_from_the_starting_surface": {"r²SCAN+rVV10": -0.98, "RPBE": -0.8, "rev-vdW-DF2": -0.89, "HSE06": -0.98}, "methods_on_its_sign": "they agree", "mean_from_6_to_8_in_the_cell": {"r²SCAN+rVV10": -1.01, "RPBE": -0.82, "rev-vdW-DF2": -0.92, "HSE06": -1.01}}, {"reaction": "H(g) → H(surface)", "mean_from_the_starting_surface": {"r²SCAN+rVV10": -3.32, "RPBE": -3.08, "rev-vdW-DF2": -3.32, "HSE06": -3.24}, "methods_on_its_sign": "they agree"}], "taking_off_an_atom": {"about": "The energy to take one atom of the surface into the gas, alone or with ligands from within 5 Å. PET-MAD-S ranked up to 12 unlike atoms that have enough within that reach, mostly with only their own and the nearest others, and DFT relaxed what the easiest of those left behind. That had no further search, so each value is an upper bound on its reaction's energy in this cell. A lone atom was taken from a modified site. Bonds and moves are net changes, since a like atom can drop into the hole. Only these products were tried.", "from_this_surface": [{"leaves_as": "NH₃(g)", "its_unpaired_electrons_in_r²SCAN+rVV10": 0, "energy_eV": {"r²SCAN+rVV10": 4.04, "RPBE": 2.52, "rev-vdW-DF2": 3.27, "HSE06": 3.63}, "methods_on_the_sign": "they agree", "bonds_cut": {"Ga–H": 2, "Ga–N": 3}, "net_bonds_gained_by_the_rest": {"Ga–Ga": 1}, "its_ligands": "It had 1 of its 3 ligands, and took 2 from other atoms.", "atoms_tried": 4, "largest_move_of_the_rest_Å": 0.45}]}, "the_modified_layer": {"about": "All in r²SCAN+rVV10, as means over each group. For the surface's own atoms, two numbers are the values before and after the modification. Bonds are judged by distance. A back bond joins two of the starting surface's atoms, other than H and terminal groups, and counts as broken once it's 25% longer or another atom has gone into it. ICOHP (more negative for a stronger covalent bond, and not a bond energy) and the bond order ICOBI come from our DFT code's own, still provisional projection, and compare only between bonds of the same elements. Bader's charges are left out where their basins are in doubt. Löwdin's depend on the projection, and show only trends.", "added_atoms": [{"atoms": "4 H, bonded to 1 Ga", "height_over_those_Å": 1.48, "Bader_charge_e": -0.41, "Löwdin_charge_e": -0.13, "H–Ga": {"length_Å": 1.558, "ICOHP_eV": -6.1, "ICOBI": 0.87}}, {"atoms": "4 H, bonded to 1 N", "height_over_those_Å": 0.96, "Bader_charge_e": 0.37, "Löwdin_charge_e": 0.32, "H–N": {"length_Å": 1.021, "ICOHP_eV": -8.73, "ICOBI": 0.86}}], "lowest_and_highest_added_atom_over_the_starting_top_Å": [0.92, 1.59], "mean_distance_to_the_nearest_like_added_atom_Å": {"H": 2.48}, "the_surface's_atoms": [{"atoms": "4 Ga, bonded to 1 H of the added atoms", "rise_Å": 0.35, "Bader_charge_e": [1.55, 1.51], "change_of_Löwdin_charge_e": -0.22, "back_bonds_an_atom": {"before": 3.0, "kept": 3.0}, "kept_back_bonds": {"to": "N", "length_Å": [1.867, 1.963], "ICOHP_eV": [-6.69, -5.23], "ICOBI": [0.85, 0.653]}}, {"atoms": "4 N, bonded to 1 H of the added atoms", "rise_Å": -0.04, "Bader_charge_e": [-1.59, -1.49], "change_of_Löwdin_charge_e": 0.04, "back_bonds_an_atom": {"before": 3.0, "kept": 3.0}, "kept_back_bonds": {"to": "Ga", "length_Å": [1.858, 1.951], "ICOHP_eV": [-7.05, -5.51], "ICOBI": [0.867, 0.649]}}], "broken_back_bonds_in_the_cell": 0}, "levels_eV": {"about": "The edges are the highest filled and lowest empty levels on the mesh, from the vacuum over the top face. The whole slab's are often states of its untreated back, so the upper half's take only levels with a third or more of their weight above about the starting slab's middle, and can jump by 1 eV or more as a level crosses that share. They are a thin slab's, which may be surface states, and aren't the bulk's ionisation energy or electron affinity.", "edges": {"r²SCAN+rVV10": {"before": {"whole_slab": [-5.87, -3.91], "upper_half": [-5.87, -3.91]}, "after": {"whole_slab": [-5.83, -3.63], "upper_half": [-6.11, -2.7]}}, "HSE06": {"before": {"whole_slab": [-6.27, -3.46], "upper_half": [-6.27, -3.46]}, "after": {"whole_slab": [-6.34, -3.28], "upper_half": [-6.61, -2.33]}}}, "rise_of_the_vacuum_level_over_the_held_atoms'_potential": {"r²SCAN+rVV10": -0.08, "RPBE": -0.01, "rev-vdW-DF2": -0.14, "HSE06": 0.02}}, "other_structures": {"others_that_r²SCAN+rVV10_relaxed_to_within_0.01_to_0.2_eV_a_cell": 0, "some_with_other_sites_or_bonds (which needn't be the next lowest)": [{"r²SCAN+rVV10_energy_above_this_one_eV_a_cell": 2.0, "added_atoms": "6 H bonded to 1 N; 2 H bonded to 1 Ga. Broken bonds of the surface's own: 3. New ones: 3."}]}, "structure": {"about": "Relaxed in r²SCAN+rVV10, in Cartesian Å, and without its 48 deepest atoms.", "cell": [[10.845, 0.0, 0.0], [-4.937, 9.095, 0.0], [0.0, 0.0, 29.0]], "added": ["H 0.42 2.59 12.72", "H 8.44 1.06 12.72", "H -2.05 7.14 12.72", "H 5.97 5.61 12.72", "H 4.65 8.06 12.05", "H 7.12 3.52 12.05", "H -0.92 5.04 12.05", "H 1.55 0.49 12.05"], "others": ["Ga 8.24 1.49 11.24", "Ga 0.17 3.00 11.24", "Ga -2.30 7.55 11.24", "Ga 5.77 6.04 11.24", "N 4.50 1.71 11.12", "N 2.03 6.25 11.12", "N 7.30 3.21 11.10", "N -0.76 4.72 11.10", "N 4.83 7.76 11.10", "N 1.71 0.18 11.10", "Ga 5.36 0.12 10.85", "Ga 2.89 4.67 10.85", "Ga 0.36 6.09 10.27", "Ga 3.08 7.56 10.27", "Ga 2.83 1.54 10.27", "Ga 5.55 3.02 10.27", "N -3.41 6.27 10.24", "N -0.94 1.73 10.24", "N 7.14 0.20 10.23", "N -0.62 7.76 10.23", "N 1.85 3.22 10.23", "N 4.67 4.75 10.23", "Ga -2.48 4.57 10.22", "Ga -0.01 0.03 10.22", "Ga -3.71 6.83 8.41", "Ga 9.61 2.28 8.41", "N 6.21 8.54 8.40", "N -2.17 4.00 8.40", "N 5.89 2.49 8.40", "N 3.08 0.96 8.40", "N 0.61 5.51 8.40", "N 3.43 7.03 8.40", "Ga 6.83 0.78 8.37", "Ga -0.94 8.34 8.37", "Ga 1.53 3.79 8.37", "Ga 4.36 5.33 8.37", "Ga 4.18 2.28 7.50", "Ga 1.72 6.83 7.50", "Ga 6.98 3.80 7.49", "Ga -1.08 5.32 7.49", "Ga 1.39 0.77 7.49", "Ga 4.51 8.35 7.49", "N 0.78 8.54 7.49", "N 3.25 4.00 7.49", "N 0.45 2.47 7.48", "N 6.06 5.52 7.48", "N -2.02 7.02 7.48", "N 8.53 0.97 7.48"]}, "beyond_DFT": {"method": "The RPA is exact exchange and the random-phase approximation's correlation on PBEsol's orbitals, in our DFT code, as single points without spin on the r²SCAN+rVV10 structures, and rSE adds renormalised single excitations. The slabs have one shifted k-point, or 2×2 where that needed a large correction, and 10 Å or more of vacuum, and the response a cutoff of 200 eV, with our DFT code's own corrections for the mesh and that cutoff. A 2×2 mesh moved three such energies by at most 2%, and six with large corrections by 1 to 22% (about 0.02 eV at most). 400 eV moved three on Si(100) by about 1%. These values haven't been checked against measurements.", "k_mesh": "1×1", "reaction": "1/2 H₂(g) → H(surface)", "mean_from_the_starting_surface_eV": {"RPA": -0.9, "RPA+rSE": -0.86}}, "run_times": ["r²SCAN+rVV10 relaxation of the starting surface in our DFT code, with other functionals' single points (96 atoms): 776 s on 16 vCPUs (AMD EPYC).", "r²SCAN+rVV10 relaxations of a gas in our DFT code, with other functionals' single points, 3 runs (1 to 4 atoms): 29 to 164 s each on 8 vCPUs (AMD EPYC).", "relaxations with the treatment undone, on the learned potential PET-MAD-S (1.6): 30 s on 16 vCPUs (Intel Xeon).", "HSE06 single points in our DFT code, from r²SCAN+rVV10's states, 2 runs (96 to 104 atoms): 29 to 49 s each on one H100.", "basin hopping on the learned potentials PET-MAD-XS and PET-MAD-S (1.6), 2 runs (104 atoms): 2,168 to 2,177 s each on 16 vCPUs (AMD EPYC).", "r²SCAN+rVV10 relaxations of a coverage's candidates in our DFT code, with other functionals' single points (104 atoms): 1,394 s on 16 vCPUs (AMD EPYC).", "relaxations with a learned potential, and not DFT, 2 runs (104 atoms): 1 s each on one shared H100.", "r²SCAN+rVV10 relaxations of the surfaces that products leave behind, in our DFT code, with other functionals' single points (100 atoms): 878 s on 16 vCPUs (Intel Xeon).", "the RPA on PBEsol's orbitals, in our DFT code, 3 runs (2 to 104 atoms): 11 to 38 s each on one H100."]}